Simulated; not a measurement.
{"formula": "Y2Mg2Ru", "space_group": "I4/mmm", "property": "electron–phonon coupling and superconductivity", "method": {"name": "Harmonic phonons and their coupling to the electrons by linear response in r²SCAN, without spin–orbit coupling, and then the isotropic Eliashberg equations, with an assumed μ* of 0.13, the conventional value (arXiv:cond-mat/9604124), which we take at the phonons' root mean square energy", "program": "dft", "known_error": "In our tests on 39 superconductors it gave 0.3 to 5.5 times the measured transition temperature, and typically 1.3 times, on 20 its λ was typically 1.5 times the value inferred from experiment, and a few metals that hardly superconduct, or don't, got transitions of up to 12 K."}, "notes": ["The mesh of phonons stands for a supercell 16 Å wide. The electrons' smearing of 0.4 eV, with which the phonons were calculated, can hide a weak charge-density wave. For the sums over the Fermi surface, the phonons and their coupling were interpolated onto a much denser mesh.", "A transition temperature of zero means that none was found down to 0.1 K."], "caution": "Some of these results are doubtful; see the notes after them.", "structure": {"cell": {"a": 3.432, "c": 20.249}, "sites": [["Y", "4e", 0, 0, 0.4191], ["Mg", "4e", 0, 0, 0.2035], ["Ru", "2a", 0, 0, 0]], "relaxed_in": "r²SCAN", "starting_structure": "a calculated one from the Open Quantum Materials Database"}, "values": {"electron_phonon_coupling_lambda": 0.22, "lambda_by_the_element_that_moves": {"Y": 0.09, "Mg": 0.09, "Ru": 0.04}, "three_lowest_branches_share_of_lambda_percent": 28, "most_strongly_coupled_share_of_the_zone_that_gives_half_of_lambda_percent": 44, "superconducting_temperature_K": 0.0, "superconducting_temperature_at_other_mu_star_K": {"0.10": 0, "0.16": 0}, "superconducting_temperature_anisotropic_K": 0.0, "sommerfeld_coefficient_with_phonon_enhancement_mJ_per_K2_per_mol_of_formula_units": 6.6, "states_of_both_spins_at_fermi_level_per_eV_per_atom": 0.46, "plasma_energy_eV": 4.5, "root_mean_square_fermi_speed_1e6_m_per_s": 0.64, "coupling_weighted_logarithmic_mean_phonon_energy_meV": 16, "coupling_weighted_root_mean_square_phonon_energy_meV": 19, "lambda_times_mean_square_phonon_energy_meV2": 81, "phonon_energy_below_which_half_of_lambda_lies_meV": 17, "highest_phonon_energy_meV": 30}, "ground_state": {"method": "r²SCAN", "program": "dft", "energy_above_hull_meV_per_atom": 0, "magnetic_order": "none"}, "notes_on_the_results": {"notes": ["With an eighth of the points on the mesh for the Fermi surface, λ comes out within 1%. The full mesh's density of states is within 3% of the converged one. The phonons' own mesh wasn't refined. The phonons were calculated directly at none of the wavevectors that would double the primitive cell, so an instability there could be missed."]}, "run_times": {"this_property": ["r²SCAN single point, 2 runs (5 atoms): 8 s (100 k-points) and 18 s (800 k-points) on 4 vCPUs (Intel Xeon).", "r²SCAN relaxation (5 atoms, 324 k-points, 3 steps): 17 s on 4 vCPUs (Intel Xeon).", "r²SCAN DFPT electron–phonon coupling with its ground state, Boltzmann resistivity and Eliashberg equations (5 atoms, 200 k-points, 25-point q-mesh, 5,400-point fine k- and q-mesh): 14 min on 16 vCPUs (Intel Xeon).", "Together these used 3.7 vCPU-hours."]}}